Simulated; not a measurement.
{"title": "Infrared bands of the groups that end GaN(0001), with NH₂ on three in four of the top Ga atoms and NH₃ on the rest", "sort": "a face's ending", "surface": "GaN(0001), with NH₂ on three in four of the top Ga atoms and NH₃ on the rest", "series": [{"series": "faces that are ended with NHₓ", "what_changes": "the surface", "here": "GaN(0001), with NH₂ on three in four of the top Ga atoms and NH₃ on the rest"}], "method": {"structures": "The slab was cut from the bulk crystal, with 4 bilayers, and H on three in four of the back's N atoms, which fills its bands. The lowest 2 bilayers and those H are held. The best arrangements from annealing with the learned potential PET-MAD-S were at most 0.01 eV lower in DFT. The slab is undoped, so the field of the crystal's spontaneous polarisation isn't screened by carriers. r²SCAN+rVV10 in our DFT code relaxed the slab. The periodic cell is 11.01 by 11.01 Å at 120°, with about 10 Å of vacuum along z. For this record each method relaxed all but the 57 held atoms again, in that same cell, by our quasi-Newton optimiser on VASP's forces, to 0.015 eV/Å unless a doubt says otherwise.", "dft": "Plane-wave PAW DFT in VASP 6.6.1, with a cutoff of 520 eV, a 2×2 mesh of k-points shifted from Γ by 0.5 and 0.5 of a step, Gaussian smearing of 0.01 eV, a dipole correction, and no spin unless a note says so. A value is r²SCAN+rVV10's unless it names another method.", "vibrations": "Each method's force constants are from central differences of its forces, at ±0.03 Å, or ±0.015 Å for an H on C, N, O, F or another H. Only the atoms whose positions are listed move: the top's ending groups, and usually the atoms that hold them. The others are held in place, and atoms that a translation of the slab relates share their constants.", "bands": "A band gathers nearby modes with one assignment, and gives their summed intensity and their mean wavenumber, weighted by the intensities of r²SCAN+rVV10's modes. Another method's modes, and those with every moving H replaced by D, are matched by overlap, and left out where that is poor. Modes under 300 cm⁻¹ aren't given, nor the slab's own, nor most that are dark because like groups move out of phase. A band's coupling is the kinetic energy that the held neighbours would have as free masses, as a share of its own. It's stated from 4%, where the band is less sure, and the band is left out from 8%, or from 30% for a ligand's own motion. Some that are given still lie among the slab's own phonons, and would mix with them.", "assignments": "Our code makes the assignments, by each bond's share of the potential energy and the bends' kinetic energies. Shares are rough for bends, and for bonds in a ring or a bridge, so a name with a share under half is unsure too. “On” lists a group's bonded neighbours, and a dash says nothing of a bond's order. Symmetric and antisymmetric compare a bridge's bonds to like atoms, and otherwise the like bonds of the atom that is named first. A skeletal bend changes the directions of the named atom's bonds to heavy atoms. Its share is scaled down above 1100 cm⁻¹, where such motion is mostly recoil. A group is called hydrogen-bonded if its H points towards a C, N, O or F within 2.2 Å, and weakly so within 2.6 Å. Those limits are 2.3 and 2.9 Å for a heavier chalcogen or halogen, and 1.8 and 2.05 Å for a hydride. A force constant is the Cartesian one between the bond's two atoms, along the bond, and not a valence one.", "intensities": "An intensity is the usual double-harmonic one, per mole of cells, for only the named directions of the field. The normal one is from the slope of the whole cell's dipole, so it includes the slab's screening, and is that for a field in the vacuum. That slope is found from the forces in fields of ±0.1 V/Å. The in-plane one sums both directions, from PBEsol's Born charges by perturbation theory, with no dipole correction. These are rough on so few k-points, and what their sum misses zero by is taken off the slab's own heavy atoms. ", "anharmonicity": "“With anharmonicity” is an estimate for stretches of H, which takes each bond as a Morse oscillator whose exponent is from DFT's forces at ±0.06 Å, with one exponent for all of a carbon's H. It's rough for hydrogen-bonded groups."}, "known_errors": ["Against 31 measured bands of groups on semiconductors, r²SCAN+rVV10's wavenumbers (with anharmonicity for stretches of H, and otherwise harmonic) are a median 0.6% off, or 12 cm⁻¹, with 12 too high. 30 are within 6%, and the worst is 7% off. Of 23 differences of 20 cm⁻¹ or more between like bands, 23 have the right sign, and their median error is 30%. That passed our marks, which were a median of 2.5%, nine in ten within 6%, four signs in five, and differences to 50%.", "Intensities weren't checked on surfaces. In 21 measured bands of 8 small gases, r²SCAN+rVV10's are a median 18% off, and lie between 0.7 and 1.6 times the measured ones, which are themselves unsure by 10 to 20%.", "On 10 structures, letting one more shell of atoms move moved the bands above 1200 cm⁻¹ by a median of under 0.1% (at most 0.9%), and moved or split the lower ones by a median 0.7% (at most 7.4%). The former's intensities of over 10 km/mol changed by a median of under 1% (at most 87%).", "On 10 structures, a cutoff of 800 eV with finer grids (or on a metal a finer k-mesh and semicore shells) moved the bands above 1200 cm⁻¹ by a median 0.4% (at most 0.9%), and moved or split the lower ones by a median 0.2% (at most 2.1%). The former's intensities of over 10 km/mol changed by a median 3% (at most 25%).", "Wavenumbers are unscaled, and are for this one structure at rest, with its periodic images moving in phase. Overtones, Fermi resonances, line widths, temperature, other conformers and sites, and coupling to groups that are held are all left out."], "on_this_surface": {"moving_atoms": "Ga₁₂N₁₂H₂₇", "modes_given": "93 of 153", "bands": [{"assignment": "antisymmetric N–H stretch of weakly hydrogen-bonded NH₂ on Ga", "at": "N110 N113 N139", "modes": 3, "harmonic_per_cm": {"r²SCAN+rVV10": 3552, "rev-vdW-DF2": 3447, "PBEsol": 3447}, "with_anharmonicity_per_cm": 3391, "harmonic_with_D_per_cm": 2616, "normal_intensity_km_per_mol": {"r²SCAN+rVV10": 0.3, "rev-vdW-DF2": 0.3, "PBEsol": 0.3}, "in_plane_intensity_km_per_mol": {"PBEsol": 260}, "bond_Å": {"r²SCAN+rVV10": 1.014, "rev-vdW-DF2": 1.024, "PBEsol": 1.026}, "force_constant_eV_per_Å2": 40.8, "hydrogen_bond": "2.45 Å from H to N"}, {"assignment": "antisymmetric N–H stretch of weakly hydrogen-bonded NH₂ on Ga", "at": "N133 N136 N142", "modes": 3, "harmonic_per_cm": {"r²SCAN+rVV10": 3497, "rev-vdW-DF2": 3391, "PBEsol": 3378}, "with_anharmonicity_per_cm": 3336, "harmonic_with_D_per_cm": 2569, "normal_intensity_km_per_mol": {"r²SCAN+rVV10": 0.0, "rev-vdW-DF2": 0.0, "PBEsol": 0.0}, "in_plane_intensity_km_per_mol": {"PBEsol": 440}, "bond_Å": {"r²SCAN+rVV10": 1.018, "rev-vdW-DF2": 1.027, "PBEsol": 1.03}, "force_constant_eV_per_Å2": 39.5, "hydrogen_bond": "2.29 Å from H to N"}, {"assignment": "less bonded N–H stretch of hydrogen-bonded NH₂ on Ga", "at": "N116 N119 N126", "modes": 3, "harmonic_per_cm": {"r²SCAN+rVV10": 3481, "rev-vdW-DF2": 3378, "PBEsol": 3384}, "with_anharmonicity_per_cm": 3320, "harmonic_with_D_per_cm": 2549, "normal_intensity_km_per_mol": {"r²SCAN+rVV10": 0.0, "rev-vdW-DF2": 0.0, "PBEsol": 0.0}, "in_plane_intensity_km_per_mol": {"PBEsol": 210}, "bond_Å": {"r²SCAN+rVV10": 1.017, "rev-vdW-DF2": 1.027, "PBEsol": 1.029}, "force_constant_eV_per_Å2": 39.7, "hydrogen_bond": "2.34 Å from H to N"}, {"assignment": "symmetric N–H stretch of weakly hydrogen-bonded NH₂ on Ga", "at": "N110 N113 N133 N136 N139 N142", "modes": 6, "harmonic_per_cm": {"r²SCAN+rVV10": 3440, "rev-vdW-DF2": 3339, "PBEsol": 3326}, "range_per_cm": [3430, 3457], "with_anharmonicity_per_cm": 3279, "harmonic_with_D_per_cm": 2487, "normal_intensity_km_per_mol": {"r²SCAN+rVV10": 0.7, "rev-vdW-DF2": 0.5, "PBEsol": 0.6}, "in_plane_intensity_km_per_mol": {"PBEsol": 190}, "bond_Å": {"r²SCAN+rVV10": 1.016, "rev-vdW-DF2": 1.026, "PBEsol": 1.028}, "force_constant_eV_per_Å2": 40.1, "hydrogen_bond": "2.37 Å from H to N"}, {"assignment": "N–H stretch of hydrogen-bonded NH₃ on Ga", "at": "N106 N122 N129", "mixed_with": "N–H stretch of hydrogen-bonded NH₂ on Ga (17%)", "modes": 3, "harmonic_per_cm": {"r²SCAN+rVV10": 3349, "rev-vdW-DF2": 3239, "PBEsol": 3214}, "range_per_cm": [3348, 3353], "with_anharmonicity_per_cm": 3166, "harmonic_with_D_per_cm": 2459, "normal_intensity_km_per_mol": {"r²SCAN+rVV10": 0.6, "rev-vdW-DF2": 0.5, "PBEsol": 0.4}, "in_plane_intensity_km_per_mol": {"PBEsol": 2200}, "bond_Å": {"r²SCAN+rVV10": 1.024, "rev-vdW-DF2": 1.035, "PBEsol": 1.038}, "force_constant_eV_per_Å2": 37.0, "hydrogen_bond": "2.14 Å from H to N"}, {"assignment": "N–H stretch of hydrogen-bonded NH₂ on Ga", "at": "N116 N119 N126", "share_percent": 78, "modes": 3, "harmonic_per_cm": {"r²SCAN+rVV10": 3320, "rev-vdW-DF2": 3207, "PBEsol": 3165}, "with_anharmonicity_per_cm": 3137, "harmonic_with_D_per_cm": 2415, "normal_intensity_km_per_mol": {"r²SCAN+rVV10": 0.0, "rev-vdW-DF2": 0.0, "PBEsol": 0.0}, "in_plane_intensity_km_per_mol": {"PBEsol": 1300}, "bond_Å": {"r²SCAN+rVV10": 1.025, "rev-vdW-DF2": 1.035, "PBEsol": 1.04}, "force_constant_eV_per_Å2": 36.9, "hydrogen_bond": "2.08 Å from H to N"}, {"assignment": "N–H stretch of hydrogen-bonded NH₃ on Ga", "at": "N106 N122 N129", "modes": 3, "harmonic_per_cm": {"r²SCAN+rVV10": 3138, "rev-vdW-DF2": 3022, "PBEsol": 2956}, "with_anharmonicity_per_cm": 2918, "harmonic_with_D_per_cm": 2314, "normal_intensity_km_per_mol": {"r²SCAN+rVV10": 0.4, "rev-vdW-DF2": 0.4, "PBEsol": 0.5}, "in_plane_intensity_km_per_mol": {"PBEsol": 3900}, "bond_Å": {"r²SCAN+rVV10": 1.036, "rev-vdW-DF2": 1.046, "PBEsol": 1.053}, "force_constant_eV_per_Å2": 33.4, "hydrogen_bond": "2.04 Å from H to N"}, {"assignment": "N–H stretch of hydrogen-bonded NH₃ on Ga", "at": "N106 N122 N129", "modes": 3, "harmonic_per_cm": {"r²SCAN+rVV10": 3028, "rev-vdW-DF2": 2922, "PBEsol": 2834}, "with_anharmonicity_per_cm": 2792, "harmonic_with_D_per_cm": 2184, "normal_intensity_km_per_mol": {"r²SCAN+rVV10": 1.8, "rev-vdW-DF2": 1.6, "PBEsol": 1.6}, "in_plane_intensity_km_per_mol": {"PBEsol": 3900}, "bond_Å": {"r²SCAN+rVV10": 1.04, "rev-vdW-DF2": 1.051, "PBEsol": 1.059}, "force_constant_eV_per_Å2": 31.9, "hydrogen_bond": "1.98 Å from H to N"}, {"assignment": "scissor of NH₂ on Ga", "at": "N116 N119 N126", "share_percent": 64, "mixed_with": "antisymmetric deformation of NH₃ on Ga (35%)", "modes": 1, "harmonic_per_cm": {"r²SCAN+rVV10": 1681, "rev-vdW-DF2": 1642, "PBEsol": 1612}, "harmonic_with_D_per_cm": 1224, "normal_intensity_km_per_mol": {"r²SCAN+rVV10": 11, "rev-vdW-DF2": 12, "PBEsol": 16}, "in_plane_intensity_km_per_mol": {"PBEsol": 0.0}}, {"assignment": "antisymmetric deformation of NH₃ on Ga", "at": "N106 N122 N129", "mixed_with": "scissor of NH₂ on Ga (18%)", "modes": 6, "harmonic_per_cm": {"r²SCAN+rVV10": 1665, "rev-vdW-DF2": 1623, "PBEsol": 1598}, "range_per_cm": [1641, 1682], "by_field_per_cm": {"normal": 1661, "in_plane": 1671}, "harmonic_with_D_per_cm": 1201, "normal_intensity_km_per_mol": {"r²SCAN+rVV10": 7.9, "rev-vdW-DF2": 3.2, "PBEsol": 2.8}, "in_plane_intensity_km_per_mol": {"PBEsol": 11}}, {"assignment": "scissor of NH₂ on Ga", "at": "N116 N119 N126 N133 N136 N142", "share_percent": 80, "mixed_with": "antisymmetric deformation of NH₃ on Ga (18%)", "modes": 3, "harmonic_per_cm": {"r²SCAN+rVV10": 1605, "rev-vdW-DF2": 1568, "PBEsol": 1540}, "range_per_cm": [1604, 1614], "harmonic_with_D_per_cm": 1168, "normal_intensity_km_per_mol": {"r²SCAN+rVV10": 2.5, "rev-vdW-DF2": 1.9, "PBEsol": 1.3}, "in_plane_intensity_km_per_mol": {"PBEsol": 36}}, {"assignment": "scissor of NH₂ on Ga", "at": "N116 N119 N126 N133 N136 N142", "modes": 2, "harmonic_per_cm": {"r²SCAN+rVV10": 1567, "rev-vdW-DF2": 1531, "PBEsol": 1503}, "harmonic_with_D_per_cm": 1147, "normal_intensity_km_per_mol": {"r²SCAN+rVV10": 0.0, "rev-vdW-DF2": 0.0, "PBEsol": 0.0}, "in_plane_intensity_km_per_mol": {"PBEsol": 39}}, {"assignment": "scissor of NH₂ on Ga", "at": "N110 N113 N139", "modes": 3, "harmonic_per_cm": {"r²SCAN+rVV10": 1520, "rev-vdW-DF2": 1480, "PBEsol": 1452}, "range_per_cm": [1512, 1522], "by_field_per_cm": {"normal": 1512, "in_plane": 1522}, "harmonic_with_D_per_cm": 1120, "normal_intensity_km_per_mol": {"r²SCAN+rVV10": 20, "rev-vdW-DF2": 17, "PBEsol": 18}, "in_plane_intensity_km_per_mol": {"PBEsol": 84}}, {"assignment": "umbrella of NH₃ on Ga", "at": "N106 N122 N129", "modes": 3, "harmonic_per_cm": {"r²SCAN+rVV10": 1270, "rev-vdW-DF2": 1243, "PBEsol": 1229}, "range_per_cm": [1262, 1271], "by_field_per_cm": {"normal": 1271, "in_plane": 1262}, "harmonic_with_D_per_cm": 960, "normal_intensity_km_per_mol": {"r²SCAN+rVV10": 110, "rev-vdW-DF2": 90, "PBEsol": 94}, "in_plane_intensity_km_per_mol": {"PBEsol": 15}}, {"assignment": "rock of NH₃ on Ga", "at": "N106 N122 N129", "share_percent": 72, "mixed_with": "wag of NH₂ on Ga (17%)", "modes": 3, "harmonic_per_cm": {"r²SCAN+rVV10": 933, "rev-vdW-DF2": 929, "PBEsol": 953}, "range_per_cm": [933, 943], "harmonic_with_D_per_cm": 693, "normal_intensity_km_per_mol": {"r²SCAN+rVV10": 3.3, "rev-vdW-DF2": 2.9, "PBEsol": 0.9}, "in_plane_intensity_km_per_mol": {"PBEsol": 590}}, {"assignment": "rock of NH₂ on Ga", "at": "N116 N119 N126", "share_percent": 47, "mixed_with": "rock of NH₃ on Ga (31%); wag of NH₂ on Ga (19%)", "modes": 1, "harmonic_per_cm": {"r²SCAN+rVV10": 913, "rev-vdW-DF2": 908, "PBEsol": 925}, "harmonic_with_D_per_cm": 676, "normal_intensity_km_per_mol": {"r²SCAN+rVV10": 17, "rev-vdW-DF2": 16, "PBEsol": 19}, "in_plane_intensity_km_per_mol": {"PBEsol": 0.2}}, {"assignment": "rock of NH₃ on Ga", "at": "N106 N122 N129", "share_percent": 54, "mixed_with": "rock of NH₂ on Ga (22%); wag of NH₂ on Ga (19%)", "modes": 5, "harmonic_per_cm": {"r²SCAN+rVV10": 884, "rev-vdW-DF2": 879, "PBEsol": 896}, "range_per_cm": [851, 897], "by_field_per_cm": {"normal": 866, "in_plane": 884}, "harmonic_with_D_per_cm": 657, "normal_intensity_km_per_mol": {"r²SCAN+rVV10": 8.5, "rev-vdW-DF2": 9.7, "PBEsol": 6.6}, "in_plane_intensity_km_per_mol": {"PBEsol": 1100}}, {"assignment": "rock of NH₂ on Ga", "at": "N133 N136 N142", "share_percent": 75, "mixed_with": "wag of NH₂ on Ga (14%)", "modes": 4, "harmonic_per_cm": {"r²SCAN+rVV10": 824, "rev-vdW-DF2": 816, "PBEsol": 820}, "range_per_cm": [823, 859], "by_field_per_cm": {"normal": 845, "in_plane": 823}, "harmonic_with_D_per_cm": 611, "normal_intensity_km_per_mol": {"r²SCAN+rVV10": 13, "rev-vdW-DF2": 10, "PBEsol": 3.2}, "in_plane_intensity_km_per_mol": {"PBEsol": 230}}, {"assignment": "rock of NH₂ on Ga", "at": "N110 N113 N139", "share_percent": 67, "mixed_with": "wag of NH₂ on Ga (22%)", "modes": 2, "harmonic_per_cm": {"r²SCAN+rVV10": 774, "rev-vdW-DF2": 770, "PBEsol": 772}, "harmonic_with_D_per_cm": 570, "normal_intensity_km_per_mol": {"r²SCAN+rVV10": 0.0, "rev-vdW-DF2": 0.0, "PBEsol": 0.0}, "in_plane_intensity_km_per_mol": {"PBEsol": 320}}, {"assignment": "wag of NH₂ on Ga", "at": "N116 N119 N126 N133 N136 N142", "share_percent": 61, "mixed_with": "rock of NH₂ on Ga (31%)", "modes": 6, "harmonic_per_cm": {"r²SCAN+rVV10": 766, "rev-vdW-DF2": 763, "PBEsol": 758}, "range_per_cm": [759, 821], "by_field_per_cm": {"normal": 817, "in_plane": 763}, "harmonic_with_D_per_cm": 588, "normal_intensity_km_per_mol": {"r²SCAN+rVV10": 59, "rev-vdW-DF2": 46, "PBEsol": 59}, "in_plane_intensity_km_per_mol": {"PBEsol": 550}}, {"assignment": "wag of NH₂ on Ga", "at": "N110 N113 N139", "share_percent": 61, "mixed_with": "torsion of NH₃ on Ga (20%)", "modes": 3, "harmonic_per_cm": {"r²SCAN+rVV10": 636, "rev-vdW-DF2": 637, "PBEsol": 652}, "range_per_cm": [634, 655], "by_field_per_cm": {"normal": 655, "in_plane": 635}, "harmonic_with_D_per_cm": 459, "normal_intensity_km_per_mol": {"r²SCAN+rVV10": 5.9, "rev-vdW-DF2": 6.0, "PBEsol": 6.5}, "in_plane_intensity_km_per_mol": {"PBEsol": 140}}, {"assignment": "torsion of NH₂ on Ga", "at": "N110 N116 N119 N126", "share_percent": 76, "modes": 1, "harmonic_per_cm": {"r²SCAN+rVV10": 600, "rev-vdW-DF2": 598, "PBEsol": 573}, "normal_intensity_km_per_mol": {"r²SCAN+rVV10": 2.9, "rev-vdW-DF2": 0.0, "PBEsol": 40}, "in_plane_intensity_km_per_mol": {"PBEsol": 0.0}}, {"assignment": "wag of NH₂ on Ga", "at": "N110 N113 N139", "share_percent": 38, "mixed_with": "torsion of NH₃ on Ga (30%); torsion of NH₂ on Ga (22%)", "modes": 2, "harmonic_per_cm": {"r²SCAN+rVV10": 593, "rev-vdW-DF2": 592, "PBEsol": 607}, "harmonic_with_D_per_cm": 429, "normal_intensity_km_per_mol": {"r²SCAN+rVV10": 0.9, "rev-vdW-DF2": 0.0, "PBEsol": 0.0}, "in_plane_intensity_km_per_mol": {"PBEsol": 350}}, {"assignment": "torsion of NH₃ on Ga", "at": "N106 N122 N129", "share_percent": 62, "modes": 1, "harmonic_per_cm": {"r²SCAN+rVV10": 578, "rev-vdW-DF2": 577}, "harmonic_with_D_per_cm": 421, "normal_intensity_km_per_mol": {"r²SCAN+rVV10": 8.7, "rev-vdW-DF2": 0.6}}, {"assignment": "Ga–N stretch of NH₂ on Ga", "at": "N110 N113 N116 N119 N126 N133 N136 N139 N142", "share_percent": 75, "mixed_with": "torsion of NH₂ on Ga (15%)", "modes": 11, "harmonic_per_cm": {"r²SCAN+rVV10": 552, "rev-vdW-DF2": 533, "PBEsol": 532}, "range_per_cm": [525, 587], "by_field_per_cm": {"normal": 587, "in_plane": 535}, "normal_intensity_km_per_mol": {"r²SCAN+rVV10": 98, "rev-vdW-DF2": 99, "PBEsol": 59}, "in_plane_intensity_km_per_mol": {"PBEsol": 260}, "bond_Å": {"r²SCAN+rVV10": 1.921, "rev-vdW-DF2": 1.934, "PBEsol": 1.923}, "force_constant_eV_per_Å2": 11.2}, {"assignment": "torsion of NH₂ on Ga", "at": "N110 N113 N116 N119 N126 N133 N136 N139 N142", "share_percent": 58, "mixed_with": "Ga–N stretch of NH₂ on Ga (28%)", "modes": 1, "harmonic_per_cm": {"r²SCAN+rVV10": 529, "rev-vdW-DF2": 517, "PBEsol": 512}, "harmonic_with_D_per_cm": 386, "normal_intensity_km_per_mol": {"r²SCAN+rVV10": 0.1, "rev-vdW-DF2": 0.1, "PBEsol": 0.2}, "in_plane_intensity_km_per_mol": {"PBEsol": 0.1}}, {"assignment": "Ga–N stretch of NH₃ on Ga", "at": "N106 N122 N129", "modes": 3, "harmonic_per_cm": {"r²SCAN+rVV10": 475, "rev-vdW-DF2": 460, "PBEsol": 476}, "harmonic_with_D_per_cm": 442, "normal_intensity_km_per_mol": {"r²SCAN+rVV10": 1.7, "rev-vdW-DF2": 0.7, "PBEsol": 1.3}, "in_plane_intensity_km_per_mol": {"PBEsol": 130}, "bond_Å": {"r²SCAN+rVV10": 1.997, "rev-vdW-DF2": 2.009, "PBEsol": 1.986}, "force_constant_eV_per_Å2": 7.1}, {"assignment": "torsion of NH₂ on Ga", "at": "N110 N113 N116 N119 N126 N133 N136 N139 N142", "share_percent": 67, "modes": 3, "harmonic_per_cm": {"r²SCAN+rVV10": 445, "rev-vdW-DF2": 441, "PBEsol": 446}, "range_per_cm": [444, 452], "harmonic_with_D_per_cm": 334, "normal_intensity_km_per_mol": {"r²SCAN+rVV10": 1.1, "rev-vdW-DF2": 1.6, "PBEsol": 1.0}, "in_plane_intensity_km_per_mol": {"PBEsol": 590}}, {"assignment": "torsion of NH₂ on Ga", "at": "N110 N113 N133 N136 N139 N142", "share_percent": 78, "coupling_percent": 5, "modes": 2, "harmonic_per_cm": {"r²SCAN+rVV10": 359, "rev-vdW-DF2": 360, "PBEsol": 363}, "range_per_cm": [356, 361], "normal_intensity_km_per_mol": {"r²SCAN+rVV10": 0.0, "rev-vdW-DF2": 0.0, "PBEsol": 0.0}, "in_plane_intensity_km_per_mol": {"PBEsol": 770}}], "strongest_left_out_for_their_coupling": ["skeletal bend at Ga on four N"], "agreement": "rev-vdW-DF2's wavenumbers lie a mean 1.8% below r²SCAN+rVV10's, and it agrees on the order of 76 of 76 pairs of bands 20 to 200 cm⁻¹ apart. PBEsol's wavenumbers lie a mean 2.1% below r²SCAN+rVV10's, and it agrees on the order of 68 of 68 pairs of bands 20 to 200 cm⁻¹ apart.", "positions_Å": "Ga85 -0.91 4.75 14.05; Ga86 -6.41 -1.61 14.17; Ga87 1.85 0.02 14.17; Ga88 1.83 3.18 14.16; Ga89 -3.66 -3.17 14.16; Ga90 -6.41 1.60 14.05; Ga91 -6.42 4.76 14.16; Ga92 -0.93 -1.59 14.05; Ga93 -3.68 0.00 14.16; Ga94 -3.66 3.19 14.16; Ga95 -3.69 6.36 14.17; Ga96 -0.91 1.57 14.16; N106 -0.85 4.66 16.04; H107 -1.72 4.19 16.35; H108 0.00 4.12 16.30; H109 -0.78 5.61 16.41; N110 -6.35 -1.80 16.07; H111 -7.25 -2.05 16.47; H112 -5.98 -1.01 16.59; N113 1.99 0.17 16.07; H114 2.65 -0.48 16.47; H115 1.12 0.09 16.59; N116 1.73 3.20 16.07; H117 1.84 2.22 16.35; H118 2.56 3.65 16.47; N119 -3.60 -3.10 16.07; H120 -3.62 -4.04 16.46; H121 -4.50 -2.70 16.35; N122 -6.36 1.70 16.04; H123 -5.52 1.18 16.35; H124 -6.31 2.71 16.30; H125 -7.22 1.29 16.42; N126 -6.39 4.67 16.07; H127 -7.19 5.16 16.46; H128 -5.59 5.25 16.35; N129 -1.04 -1.59 16.04; H130 -0.25 -2.13 16.42; H131 -1.01 -0.61 16.36; H132 -1.94 -2.06 16.30; N133 -3.83 0.07 16.08; H134 -3.85 -0.88 16.44; H135 -2.96 0.45 16.47; N136 -3.53 3.28 16.08; H137 -4.34 3.78 16.44; H138 -3.63 2.35 16.47; N139 -3.89 6.41 16.07; H140 -3.38 5.69 16.59; H141 -3.66 7.31 16.47; N142 -0.90 1.42 16.08; H143 -0.07 1.87 16.44; H144 -1.66 1.98 16.47"}, "run_times": ["r²SCAN+rVV10 relaxation in VASP, after a rough warm-up in PBEsol (144 atoms): 1,450 s on 32 vCPUs (Intel Xeon).", "r²SCAN+rVV10 force constants and dipole derivatives by finite differences in VASP, after a rough warm-up in PBEsol, 27 runs (144 atoms): 3,010 to 10,472 s each on 32 vCPUs (AMD EPYC, Intel Xeon).", "r²SCAN+rVV10 forces in two fields along the normal in VASP, after a rough warm-up in PBEsol (144 atoms): 3,359 s on 32 vCPUs (AMD EPYC).", "rev-vdW-DF2 relaxation in VASP, after a rough warm-up in PBEsol (144 atoms): 1,434 s on 32 vCPUs (AMD EPYC).", "rev-vdW-DF2 force constants and dipole derivatives by finite differences in VASP, after a rough warm-up in PBEsol, 15 runs (144 atoms): 2,279 to 9,799 s each on 32 vCPUs (AMD EPYC, Intel Xeon).", "rev-vdW-DF2 forces in two fields along the normal in VASP, after a rough warm-up in PBEsol (144 atoms): 1,213 s on 32 vCPUs (AMD EPYC).", "PBEsol relaxation in VASP, after a rough warm-up in PBEsol (144 atoms): 1,347 s on 32 vCPUs (AMD EPYC).", "PBEsol force constants and dipole derivatives by finite differences in VASP, after a rough warm-up in PBEsol, 8 runs (144 atoms): 2,475 to 11,968 s each on 32 vCPUs (AMD EPYC, Intel Xeon).", "PBEsol Born charges by perturbation theory in VASP, after a rough warm-up in PBEsol (144 atoms): 6,970 s on 32 vCPUs (AMD EPYC).", "PBEsol forces in two fields along the normal in VASP, after a rough warm-up in PBEsol (144 atoms): 1,168 s on 32 vCPUs (Intel Xeon)."]}